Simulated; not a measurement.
{"formula": "Y2MgNi3Ge4", "space_group": "P-4m2", "property": "electric field gradients and quadrupole couplings", "method": {"name": "r²SCAN", "program": "our DFT code", "known_error": "In our tests on 74 crystals, 83 quadrupole couplings of various elements lay typically 10% from the measured ones, and within 25% four times in five, though small ones can be far off."}, "notes": ["The gradients are for atoms at rest. Vzz is the tensor's principal value of largest size. A coupling is the size of eQVzz/h, for the isotope's tabulated quadrupole moment Q (Stone, IAEA, INDC(NDS)-0833, 2021). A site's number counts its element's sites in the structure's order."], "caution": "Some of these results are doubtful; see the notes after them.", "structure": {"cell": {"a": 4.062, "c": 10.179}, "sites": [["Y", "2g", 0, 0.5, 0.2646], ["Mg", "1a", 0, 0, 0], ["Ni", "1b", 0.5, 0.5, 0], ["Ni", "2g", 0, 0.5, 0.6177], ["Ge", "1c", 0.5, 0.5, 0.5], ["Ge", "1d", 0, 0, 0.5], ["Ge", "2g", 0, 0.5, 0.8461]], "relaxed_in": "r²SCAN", "starting_structure": "a calculated one from the Alexandria database"}, "values": {"sites": {"Y": {"Vzz_1e21_V_per_m2": 3.58, "asymmetry": 0.09}, "Mg": {"Vzz_1e21_V_per_m2": -0.31, "asymmetry": 0.0, "Vzz_axis": "along c", "isotope": "25Mg", "quadrupole_coupling_size_MHz": 1.51, "highest_NQR_line_MHz": 0.453}, "Ni1": {"Vzz_1e21_V_per_m2": 0.64, "asymmetry": 0.0, "isotope": "61Ni", "quadrupole_coupling_size_MHz": 2.5, "highest_NQR_line_MHz": 1.25}, "Ni2": {"Vzz_1e21_V_per_m2": -1.68, "asymmetry": 0.34, "isotope": "61Ni", "quadrupole_coupling_size_MHz": 6.57, "highest_NQR_line_MHz": 3.35}, "Ge1": {"Vzz_1e21_V_per_m2": -8.58, "asymmetry": 0.0, "isotope": "73Ge", "quadrupole_coupling_size_MHz": 40.7, "highest_NQR_line_MHz": 6.78}, "Ge2": {"Vzz_1e21_V_per_m2": -8.55, "asymmetry": 0.0, "isotope": "73Ge", "quadrupole_coupling_size_MHz": 40.5, "highest_NQR_line_MHz": 6.75}, "Ge3": {"Vzz_1e21_V_per_m2": 2.5, "asymmetry": 0.67, "isotope": "73Ge", "quadrupole_coupling_size_MHz": 11.8, "highest_NQR_line_MHz": 1.9}}}, "ground_state": {"method": "r²SCAN", "program": "our DFT code", "energy_above_hull_meV_per_atom": 33, "magnetic_order": "none"}, "notes_on_the_results": {"notes": ["The gradient at Ni1 and Ni2 is less sure than the known error says. In our repeats of gradients over 0.3 × 10²¹ V/m² that passed our other checks, our DFT code's and VASP's sizes differed by over a quarter at 17 of 48 sites of Ni and 12 of 44 of Ir, against 4% of all others.", "At Y, Ni1, Ni2, Ge1, Ge2 and Ge3, a coarser mesh of k-points may change the gradient by up to a quarter, or by 0.04 × 10²¹ V/m² where it is small."]}, "run_times": {"this_property": ["Our DFT code, r²SCAN single point with electric field gradients (10 atoms, 2,312 k-points): 25 s on 16 vCPUs (AMD EPYC).", "Our DFT code, r²SCAN single point with electric field gradients (10 atoms, 1,152 k-points): 74 s on 4 vCPUs (AMD EPYC).", "Together these used 12 vCPU-minutes."]}}